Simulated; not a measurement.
{"formula": "Pd7Al3", "space_group": "C2/m", "property": "electric field gradients and quadrupole couplings", "method": {"name": "r²SCAN", "program": "our DFT code", "known_error": "In our tests on 74 crystals, 83 quadrupole couplings of various elements lay typically 10% from the measured ones, and within 25% four times in five, though small ones can be far off."}, "notes": ["The gradients are for atoms at rest. Vzz is the tensor's principal value of largest size. A coupling is the size of eQVzz/h, for the isotope's tabulated quadrupole moment Q (Stone, IAEA, INDC(NDS)-0833, 2021). A site's number counts its element's sites in the structure's order.", "At Pd1, Pd2, Pd3 and Pd4, a coarser mesh of k-points may change the gradient by up to a quarter, or by 0.04 × 10²¹ V/m² where it is small."], "caution": "Some of these results are doubtful; see the notes after them.", "structure": {"cell": {"a": 13.567, "b": 4.061, "c": 5.412, "beta": 104.68}, "sites": [["Pd", "2a", 0, 0, 0], ["Pd", "4i", 0.2071, 0, 0.6399], ["Pd", "4i", 0.3756, 0, 0.116], ["Pd", "4i", 0.4171, 0, 0.643], ["Al", "2c", 0, 0, 0.5], ["Al", "4i", 0.1921, 0, 0.1574]], "relaxed_in": "r²SCAN", "starting_structure": "a calculated one, made by putting other elements into a structure from the Materials Project or the Crystallography Open Database and relaxing it with the learned potential PET-OMat"}, "values": {"sites": {"Pd1": {"Vzz_1e21_V_per_m2": -6.43, "asymmetry": 0.43, "isotope": "105Pd", "quadrupole_coupling_size_MHz": 103, "highest_NQR_line_MHz": 29.8}, "Pd2": {"Vzz_1e21_V_per_m2": 3.13, "asymmetry": 0.28, "isotope": "105Pd", "quadrupole_coupling_size_MHz": 50.0, "highest_NQR_line_MHz": 14.8}, "Pd3": {"Vzz_1e21_V_per_m2": -5.12, "asymmetry": 0.13, "isotope": "105Pd", "quadrupole_coupling_size_MHz": 81.7, "highest_NQR_line_MHz": 24.4}, "Pd4": {"Vzz_1e21_V_per_m2": 5.02, "asymmetry": 0.91, "isotope": "105Pd", "quadrupole_coupling_size_MHz": 80.1, "highest_NQR_line_MHz": 21.5}, "Al1": {"Vzz_1e21_V_per_m2": 1.73, "asymmetry": 0.36, "Vzz_axis": "at 87° to its shortest bond (to Pd)", "isotope": "27Al", "quadrupole_coupling_size_MHz": 6.15, "highest_NQR_line_MHz": 1.8}, "Al2": {"Vzz_1e21_V_per_m2": 1.39, "asymmetry": 0.12, "Vzz_axis": "at 69° to its shortest bond (to Pd)", "isotope": "27Al", "quadrupole_coupling_size_MHz": 4.94, "highest_NQR_line_MHz": 1.48}}}, "ground_state": {"method": "r²SCAN", "program": "our DFT code", "energy_above_hull_meV_per_atom": 1, "magnetic_order": "none"}, "notes_on_the_results": {"notes": ["By Löwdin's projections, Al1's p orbital along the axis of Vzz holds 0.67 electrons, and the two across it 0.70 each on average; Al2's p orbital along the axis of Vzz holds 0.66 electrons, and the two across it 0.72 each on average. These counts move charge from anions to cations, so they compare only between sites with like neighbours, and to about 0.03 electron. In our tests an imbalance of under 0.2 electron followed the gradient poorly.", "The gradient at Pd1, Pd2, Pd3 and Pd4 is what is left of large parts that cancel. In our repeats of gradients over 0.3 × 10²¹ V/m² that passed our other checks, our DFT code's and VASP's sizes differed by over a quarter at 3 of 36 sites of Pd and 12 of 55 of Pt.", "Where the asymmetry is near 1, Vzz's sign and axis say little."]}, "run_times": {"this_property": ["Our DFT code, r²SCAN single point with electric field gradients, 2 runs (10 atoms): 18 s (1,440 k-points) and 39 s (3,087 k-points) on 16 vCPUs (AMD EPYC).", "Our DFT code, r²SCAN single point (10 atoms, 675 k-points): 13 s on 16 vCPUs (AMD EPYC).", "Together these used 19 vCPU-minutes."]}}